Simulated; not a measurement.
{"formula": "MgAgAuGa", "space_group": "F-43m", "property": "optical response and colour of a metal", "method": {"name": "r²SCAN", "program": "dft", "known_error": "In our tests on 21 metals, its reflectance near 633 nm missed the measured one by 4 percentage points in the median, but by 19 to 28 in copper, TiN and AuAl₂, and in an earlier test by 38 in VN."}, "notes": ["The spectrum is that of independent particles, without local fields or spin–orbit coupling. The free electrons' damping isn't calculated, but taken as 0.1 eV. The transitions between bands are smeared by 0.1 eV, and their lifetimes, which would smooth peaks and dips, are left out.", "A reflectance is a flat surface's at normal incidence, and the colour is that of its mirror reflection in daylight. They and ε are means over polarisations. The film is free-standing and has that mean ε, and the sunlight is AM1.5G. The sphere is far smaller than the wavelength, and a value for a range is a mean over photon energy.", "r²SCAN puts the filled d bands of Ag and Au too high, so any transitions from them begin too low, in a true metal by some tenths of an eV.", "The lowest plasmon is taken as the first energy at which ε₁ rises through zero with an ε₂ under 2, or under 5 if that zero is sharp. The strongest peak of energy loss can lie far higher. Over 8 eV ε₁ often grazes zero, so the plasmon can be many eV wide, and another zero could have counted. Its energy hasn't been tested against measurement."], "structure": {"cell": {"a": 6.465}, "sites": [["Mg", "4a", 0, 0, 0], ["Ag", "4c", 0.25, 0.25, 0.25], ["Au", "4d", 0.75, 0.75, 0.75], ["Ga", "4b", 0.5, 0.5, 0.5]], "relaxed_in": "r²SCAN", "starting_structure": "a calculated one from the Alexandria database"}, "values": {"unscreened_plasma_energy_of_free_electrons_eV": 7.54, "lowest_plasmon_eV": 11.65, "interband_onset_eV": null, "reflectance_percent": {"450 nm": 70, "550 nm": 65, "633 nm": 61, "650 nm": 60}, "permittivity_at_633_nm": {"ε1": -2.7, "ε2": 30}, "interband_ε2": {"0.5 eV": 45, "0.75 eV": 30, "1 eV": 15, "1.25 eV": 8.7, "1.5 eV": 12, "2 eV": 29, "3 eV": 12, "5 eV": 2.8}, "plasmonic_quality_−ε1/ε2_at_633_nm": 0.09, "colour_CIELAB": {"L*": 84, "a*": 0, "b*": -4, "C*": 4}, "sunlight_absorbed_by_an_opaque_piece_percent": 29, "daylight_through_a_10_nm_film_percent": 15, "absorption_of_a_small_sphere_in_water_um2_per_um3": {"400 to 700 nm": 10, "700 to 1350 nm": 5.6}, "mean_interband_ε2_from_800_to_2500_nm": 19}, "ground_state": {"method": "r²SCAN", "program": "dft", "energy_above_hull_meV_per_atom": 65, "magnetic_order": "none"}, "notes_on_the_results": {"notes": ["The mean ε₁ first rises through zero at 1.61 eV, but with an ε₂ of 18 that is too damped to count as a plasmon. The lowest zero that is sharp, or has little loss, is the plasmon at 11.65 eV.", "Up to 8 eV, the mean ε₂ of the transitions between bands has local peaks of 47 at 0.5 eV and 29 at 2.0 eV. It is already over 1 at 0.3 eV, the lowest energy that is looked at, so no onset is given. A clear window, in which it stays under 1 just above the plasmon, is looked for only where the plasmon lies under 5 eV.", "Between 0.5 and 5 eV, a small sphere of it in water absorbs with its most prominent peak at 4.96 eV, where its cross-section for each volume is 183 μm² per μm³ and ε is −3.2 + 2.9i. The sphere's plasmon needs ε₁ near −3.5 and a small ε₂."]}, "run_times": {"this_property": ["r²SCAN single point with independent-particle optics (4 atoms, 1,024 k-points, 52 bands, k·p interpolation between the k-points): 24 s on 4 vCPUs (AMD EPYC)."]}}